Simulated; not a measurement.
{"formula": "LaMgPd", "space_group": "P-62m", "property": "optical response and colour of a metal", "method": {"name": "r²SCAN", "program": "dft", "known_error": "In our tests on 21 metals, its reflectance near 633 nm missed the measured one by 4 percentage points in the median, but by 19 to 28 in copper, TiN and AuAl₂, and in an earlier test by 38 in VN."}, "notes": ["The spectrum is that of independent particles, without local fields or spin–orbit coupling. The free electrons' damping isn't calculated, but taken as 0.1 eV. The transitions between bands are smeared by 0.1 eV, and their lifetimes, which would smooth peaks and dips, are left out.", "A reflectance is a flat surface's at normal incidence, and the colour is that of its mirror reflection in daylight. They and ε are means over polarisations. The film is free-standing and has that mean ε, and the sunlight is AM1.5G. The sphere is far smaller than the wavelength, and a value for a range is a mean over photon energy. The dip is the lowest clear local minimum from 390 to 750 nm, and its place is only rough.", "r²SCAN misplaces the f levels of La, so the transitions from or to them are unreliable.", "The lowest plasmon is taken as the first energy at which ε₁ rises through zero with an ε₂ under 2, or under 5 if that zero is sharp. The strongest peak of energy loss can lie far higher. Over 8 eV ε₁ often grazes zero, so the plasmon can be many eV wide, and another zero could have counted. Its energy hasn't been tested against measurement."], "structure": {"cell": {"a": 7.764, "c": 4.145}, "sites": [["La", "3f", 0.4182, 0, 0], ["Mg", "3g", 0.7673, 0, 0.5], ["Pd", "1a", 0, 0, 0], ["Pd", "2d", "1/3", "2/3", 0.5]], "relaxed_in": "r²SCAN", "starting_structure": "a calculated one from the Materials Project"}, "values": {"unscreened_plasma_energy_of_free_electrons_eV": 3.08, "least_unscreened_plasma_energy_over_polarisations_eV": 2.76, "polarisation_of_plasmon_and_onset": "along c", "lowest_plasmon_eV": 10.51, "interband_onset_eV": null, "reflectance_percent": {"450 nm": 44, "550 nm": 59, "633 nm": 65, "650 nm": 66}, "permittivity_at_633_nm": {"ε1": -9.8, "ε2": 14}, "dip_in_reflectance": {"wavelength_nm": 400, "reflectance_percent": 40}, "interband_ε2": {"0.5 eV": 94, "0.75 eV": 53, "1 eV": 33, "1.25 eV": 22, "1.5 eV": 23, "2 eV": 13, "3 eV": 8.5, "5 eV": 5.5}, "plasmonic_quality_−ε1/ε2_at_633_nm": 0.68, "colour_CIELAB": {"L*": 81, "a*": 1, "b*": 14, "C*": 14}, "sunlight_absorbed_by_an_opaque_piece_percent": 38, "daylight_through_a_10_nm_film_percent": 37, "width_of_hyperbolic_range_eV": 0.0, "absorption_of_a_small_sphere_in_water_um2_per_um3": {"400 to 700 nm": 25, "700 to 1350 nm": 5.6}, "mean_interband_ε2_from_800_to_2500_nm": 40}, "ground_state": {"method": "r²SCAN", "program": "dft", "energy_above_hull_meV_per_atom": 0, "magnetic_order": "none"}, "notes_on_the_results": {"notes": ["The free electrons' plasma energy is 3.08 eV (2.8 across c and 3.6 along c). The plasmon is given for light polarised along c, where the crystal conducts best. That polarisation's ε₁ first rises through zero at 3.07 eV, but with an ε₂ of 8.8 that is too damped to count as a plasmon. The lowest zero that is sharp, or has little loss, is the plasmon at 10.51 eV.", "For light polarised along c, the ε₂ of the transitions between bands is already over 1 at 0.3 eV, the lowest energy that is looked at, so no onset is given. A clear window, in which it stays under 1 just above the plasmon, is looked for only where the plasmon lies under 5 eV.", "At 633 nm, depending on the polarisation, it reflects 66% across c and 62% along c, a contrast of 4 points.", "The absorption of a small sphere of it in water has no strong, clear peak between 0.5 and 5 eV, but rises to 85 μm² per μm³ by 5 eV. The sphere's plasmon needs ε₁ near −3.5 and a small ε₂.", "From 3.08 eV to 3.37 eV, ε₁ is negative for one polarisation and positive for another. But to count as hyperbolic it has to be larger in size than ε₂ in both, and no such range is 0.05 eV wide. Within that stretch it comes nearest at 3.31 eV, where ε is −0.84 + 9.2i across c and 1.0 + 12i along c.", "The remaining notes are on the crystal's structure and ground state.", "An estimate puts this formula's other structure higher. It rests on a stored DFT result in the DFT code's r²SCAN+rVV10, shifted by a fit to the scale of the DFT code's r²SCAN. Only the shift depends on a structure that a learned potential relaxed."]}, "run_times": {"this_property": ["r²SCAN single point with independent-particle optics (9 atoms, 396 k-points, 112 empty bands): 17 min on 4 vCPUs (AMD EPYC)."]}}